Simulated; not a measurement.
{"formula": "Eu2Ge2Se5", "space_group": "P2_1/c", "property": "effective masses", "method": {"name": "r²SCAN+rVV10 without spin–orbit coupling or phonons, as the bare bands' conductivity masses, averaged over each edge's carriers at 300 K", "program": "The DFT code and BoltzTraP2 26.3.1", "known_error": "Our tests don't cover masses that fail their checks, or that are from a gap under 0.1 eV."}, "notes": ["Values are capped at 50 mₑ. A heavier mass is only rough, and the interpolation's noise can make it far too light.", "r²SCAN+rVV10 puts europium's filled 4f states too high, so the holes here may be theirs where a real crystal's aren't.", "The remaining notes are on the crystal's structure and ground state.", "r²SCAN can make the volume of a compound of divalent Eu 5% too small.", "r²SCAN puts europium's filled 4f states too high, so the real gap may be much wider than r²SCAN's.", "r²SCAN+rVV10 can choose the wrong magnetic order, or give one to a crystal that really has none."], "caution": "Some of these results are doubtful; see the notes after them.", "structure": {"cell": {"a": 8.35, "b": 12.211, "c": 11.892, "beta": 130.62}, "sites": [["Eu", "4e", 0.0153, 0.1625, 0.4746], ["Eu", "4e", 0.4688, 0.6951, 0.5199], ["Ge", "4e", 0.1555, 0.0491, 0.1676], ["Ge", "4e", 0.4861, 0.0202, 0.6865], ["Se", "4e", 0.0589, 0.2058, 0.2249], ["Se", "4e", 0.1024, 0.0945, 0.944], ["Se", "4e", 0.2524, 0.5614, 0.9538], ["Se", "4e", 0.3137, 0.5072, 0.2824], ["Se", "4e", 0.4799, 0.7154, 0.789]], "relaxed_in": "r²SCAN+rVV10", "starting_structure": "a measured one from the Crystallography Open Database"}, "values": {"electron_mass_mₑ": null, "hole_mass_mₑ": null}, "ground_state": {"method": "r²SCAN+rVV10", "program": "dft", "energy_above_hull_meV_per_atom": 0, "magnetic_order": "antiferromagnetic", "kind_of_order_is_decided_in_this_method": false}, "notes_on_the_results": {"notes": ["Carrier masses, by BoltzTraP2 on the DFT code's bands in r²SCAN+rVV10 without spin–orbit coupling, whose gap is 0.09 eV. They are averaged over the carriers in all of a band edge's valleys at 300 K, with one relaxation time. Below, k is in the reciprocal axes of the conventional cell. The figures in these notes are only a guide, and aren't given as values.", "Electrons, whose edge lies at the zone-boundary point k = (0.5, 0, 0): 0.39 mₑ at 16° from the normal to the ab plane, 0.77 along b and 1.57 at 16° from a, with a harmonic mean of 0.67. Their density-of-states mass, with all bands and valleys, is 0.75 mₑ. At the edge's own wavevector, the next band of its spin lies 0.39 eV higher. Among the states within 0.1 eV of the edge, that vertical distance falls to about 0.05 eV.", "Holes, whose edge lies at the zone-boundary point k = (0.5, 0.5, 0): 160 mₑ at 19° from a, 320 along b and 390 at 19° from the normal to the ab plane, with a harmonic mean of 250. Their band comes within 0.02 eV of that edge at the zone-boundary point k = (0.5, 0, 0), where the gap counts as direct. Their density-of-states mass, with all bands and valleys, is 34.8 mₑ. At the edge's own wavevector, the next band of its spin lies 0.02 eV lower. Among the states within 0.1 eV of the edge, that vertical distance falls to zero.", "With a gap under 0.1 eV the masses are unsure, since a slight error in the levels could close it, or change a light mass greatly.", "The remaining notes are on the crystal's structure and ground state.", "Learned potentials relaxed some other structures of this formula and put them higher, and DFT didn't calculate them, so one may still be lower.", "The magnetic order is undecided, since the lowest states are too close to rank with confidence."]}, "run_times": {"this_property": ["r²SCAN+rVV10 single point with band energies, 8 runs (36 atoms, 96 k-points, spin-polarised): from 3.5 min (bands at 31 k-points) to 14 min (bands at 244 k-points) on 16 vCPUs, summing to 59 min.", "BoltzTraP2, band interpolation and Boltzmann transport (36 atoms, 62 bands, 686 irreducible k-points): 45 s on 4 vCPUs (AMD EPYC).", "Together these used 16 vCPU-hours."]}}